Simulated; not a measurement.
{"formula": "GdCrVO6", "space_group": "Cc", "property": "Mössbauer parameters", "of": {"nucleus": "155Gd"}, "method": {"name": "r²SCAN", "program": "dft", "known_error": "In our tests its isomer shifts missed 17 measured ones by 0.02 mm/s on average, of a range of 0.7."}, "notes": ["The parameters are for atoms at rest. Velocities are for the γ ray of 86.5 keV. They are calculated without the U, on the structure and in the magnetic order that r²SCAN+U gave. The coupling is eQVzz, for the ground level's tabulated quadrupole moment Q of +1270 mb (Stone, IAEA, INDC(NDS)-0833, 2021).", "The isomer shift is against a source in SmPd₃, from the density at the nucleus by a straight line that is fitted to the measured shifts of 17 sites. Thirteen of those sites are in closely related silicides, and none is in an oxide. In our tests on three metals, Vzz was 0.4 to 1.6 times the measured one.", "Spin–orbit coupling is left out, which can move the gradients at and beside Gd. In our tests it moved some heavy elements' by next to nothing, and Bi's in Bi₂Se₃ by over half.", "The gradients are those of the magnetic state, whose order, uneven filling of the orbitals or slight distortion can give a site a gradient or an asymmetry that the structure's symmetry forbids.", "Where the asymmetry is near 1, the signs and Vzz's axis say little.", "The remaining notes are on the crystal's structure and ground state.", "In our tests on oxides, the gap in r²SCAN with a U missed measured ones by 0.5 eV on average, and was about as often too wide as too narrow.", "r²SCAN+U can choose the wrong magnetic order, or give one to a crystal that really has none.", "With a U, an order of the d orbitals can distort a crystal far more than it really does."], "caution": "The crystal's structure or ground state is in some doubt; see the notes after the results.", "values": {"sites": {"Gd": {"isomer_shift_mm_per_s": 0.53, "quadrupole_coupling_mm_per_s": 3.49, "Vzz_1e21_V_per_m2": 7.92, "asymmetry": 0.97}}}, "structure": {"cell": {"a": 4.918, "b": 8.698, "c": 9.875, "beta": 91.35}, "sites": [["Gd", "4a", 0, 0.0025, 0], ["Cr", "4a", 0.0032, 0.338, 0.2686], ["V", "4a", 0.0151, 0.3317, 0.7399], ["O", "4a", 0.1413, 0.4955, 0.6521], ["O", "4a", 0.1912, 0.179, 0.155], ["O", "4a", 0.1936, 0.1885, 0.6468], ["O", "4a", 0.3089, 0.3159, 0.8671], ["O", "4a", 0.3287, 0.3104, 0.3609], ["O", "4a", 0.377, 0.0055, 0.8624]], "relaxed_in": "r²SCAN+U (U = 1 eV on Cr and 1 eV on V)", "starting_structure": "a calculated one from the Open Quantum Materials Database"}, "ground_state": {"method": "r²SCAN+U", "program": "dft", "energy_above_hull_meV_per_atom": 139, "magnetic_order": "ferromagnetic"}, "notes_on_the_results": {"notes": ["At Gd the asymmetry is so near 1 that the quadrupole coupling and Vzz have no sign.", "No hyperfine field is given, since in our tests at Eu and Gd its contact part was 3 to 8 times the whole measured field.", "The remaining notes are on the crystal's structure and ground state.", "The crystal's relaxation began in space group P-31c with 18 atoms in the primitive cell, and didn't keep that symmetry.", "The electrons with a U may settle in several states, and this is the lowest that a search found in this cell."]}, "run_times": {"this_property": ["r²SCAN single point (18 atoms, 48 k-points, spin-polarised): 2.8 min on 4 vCPUs (Intel Xeon).", "r²SCAN single point (18 atoms, 240 k-points, spin-polarised): 2.1 min on 16 vCPUs (Intel Xeon).", "r²SCAN single point with electric field gradients (18 atoms, 240 k-points, spin-polarised): 2.6 min on 16 vCPUs (Intel Xeon).", "Together these used 86 vCPU-minutes."]}}